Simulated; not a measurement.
{"formula": "AgMgF4", "space_group": "P2_1/c", "property": "magnetic ground state among collinear orders", "method": {"name": "r²SCAN", "program": "dft", "known_error": "On insulators without a U in our tests, it told rightly whether a magnet has a net moment or is an antiferromagnet in 124 of 135, missed measured ordered moments by 0.4 μB on average, and gave an order to 9 of 22 that really have none. Its competing phases and elements may have used one too. Put on one zero, their energies agreed within 0.13 meV per atom in nine of ten, but about one magnetic run in fifty ended in another state."}, "notes": ["The moments are spins alone, and a site's is that within a sphere whose radius is about 0.4 of its atom's shortest bond.", "A label such as F1 counts that element's sites, in the structure's order."], "caution": "Some of these results are doubtful; see the notes after them.", "structure": {"cell": {"a": 5.632, "b": 4.866, "c": 5.714, "beta": 106.59}, "sites": [["Ag", "2a", 0, 0, 0], ["Mg", "2d", 0.5, 0, 0.5], ["F", "4e", 0.1706, 0.1674, 0.4043], ["F", "4e", 0.3703, 0.7047, 0.6823]], "relaxed_in": "r²SCAN", "starting_structure": "a calculated one from the Alexandria database"}, "values": {"magnetic_order": "antiferromagnetic", "kind_of_order_is_decided_in_this_method": true, "net_moment_μB_per_formula_unit": 0.0, "site_moments_μB": {"Ag": [0.57, -0.57], "F1": [0.1, -0.1], "F2": [0.06, -0.06]}, "list_of_orders": [{"order": "the ground state's order (spins opposed in half of the Ag–Ag pairs at 3.75 Å, all at 4.87 Å and all at 5.63 Å)", "energy_meV_per_magnetic_atom": -0.6}, {"order": "spins opposed in none of the Ag–Ag pairs at 3.75 Å, none at 4.87 Å and all at 5.63 Å", "energy_meV_per_magnetic_atom": -0.4}, {"order": "spins opposed in half of the Ag–Ag pairs at 3.75 Å, none at 4.87 Å and all at 5.63 Å", "energy_meV_per_magnetic_atom": -0.3}, {"order": "spins opposed in half of the Ag–Ag pairs at 3.75 Å, none at 4.87 Å and none at 5.63 Å", "energy_meV_per_magnetic_atom": -0.2}, {"order": "parallel spins", "energy_meV_per_magnetic_atom": 0}, {"order": "spins opposed in all of the Ag–Ag pairs at 3.75 Å, none at 4.87 Å and all at 5.63 Å", "energy_meV_per_magnetic_atom": 0.1}]}, "ground_state": {"method": "r²SCAN", "program": "dft", "energy_above_hull_meV_per_atom": 41}, "notes_on_the_results": {"notes": ["By their coarse meshes of k-points, the list's energies can be several meV off.", "The lowest orders that were compared lie within 1 meV per magnetic atom of each other, so in this method the crystal would order only below about 10 K, if at all, unless other pairs of spins couple more strongly.", "Spins are opposed in half of the Ag–Ag pairs at 3.75 Å and in all at 4.87 Å. The spins form (110) layers 1.8 Å apart, two up and two down.", "This is the lowest state found from 11 collinear starts. The list's distances and energies, per Ag, are from rougher runs with fewer k-points, on the structure relaxed from parallel spins. With the full k-points, and relaxed only where that promised a gain, this state lies 0.6 meV per Ag below parallel spins. Relaxing this order promised next to no gain, so its structure is the one to which the parallel start relaxed. The list leaves out further states, from +0.2 up.", "Without a U, the gap in r²SCAN of a compound with moments on an open d shell can be several times too narrow."]}}